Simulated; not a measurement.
{"material": "amorphous Be₀.₉Mg₀.₁O₁ on 4H-SiC", "family": "amorphous insulators on GaN and silicon carbide", "design": {"channel": "4H-SiC", "host": "Be", "guest": "Mg", "share": 0.1, "nitrogen": 0}, "what": "one cell of amorphous Be₀.₉Mg₀.₁O₁", "formula": "Be68Mg7O75", "method": "Quenched from the melt with the learned potential PET-MAD, which also gave the vibrations, and relaxed with its cell in r²SCAN (our DFT code). The gap with vibrations is from one snapshot, so its difference from the gap at rest is noisy. A gap is at Γ. It passes over one filled level for every 20 anions, and up to as many empty ones that are spread over fewer than ten atoms. The optical permittivity is from r²SCAN in VASP.", "check_against_measurements": {"summary": "Barriers for holes were compared with 18 photoemission values from three groups, mostly of simple oxides on GaN. A change of insulator within one group's values was 0.63 eV off, against 1.03 eV for predicting no change, but among the metal oxides alone it was hardly better than predicting no change. Barriers for electrons failed the same check (1.6 eV off, no better than no change), and oxynitrides, the interface's own dipole and the other properties are unchecked.", "properties": {"barrier for holes": {"bar": "missed, with an error in a change of 0.63 eV, where 0.5 was allowed and predicting no change gives 1.03", "least_change_taken_as_resolved": "0.65 eV"}}, "failed": {"barrier for electrons": "an error in a change of 1.63 eV, against a bar of 0.50 and 1.60 for predicting no change"}}, "known_limit": "Against 12 measured cases on GaN and SiC, ten of this method's conduction edges were within about 0.8 eV, as often high as low. MgO's was about 3 eV too low, and that of an oxide of Al and Ti 1.5 eV too high. So a change in the barrier for electrons between insulators was no better than predicting none.", "caveats": ["By our own rule, a cell is partly crystallised if its cations' strongest Bragg peak is over half a perfect crystal's. Glassy ones have 0.15 to 0.4 of it, and some lie between.", "The hybrid's gaps of these glasses can miss those of real films by about 2 eV either way. Silica's is 9.9 eV against a measured 8.9 (Afanas'ev and Stesmans, 2000), and MgO's barriers on GaN are 2.3 eV for holes and 0.1 for electrons, against a measured 1.2 and 2.8 (Supardan and colleagues, 2019)."], "quench_ps": 14.7, "partly_crystallised": false, "density_g_cm3": 2.44, "optical_permittivity_zz": 2.638, "gap_ev": {"r2scan": 5.201, "hse06": 6.342, "dielectric_dependent_pbe0": 8.373, "dielectric_dependent_pbe0_with_vibrations": 7.869}, "cations": {"Be": {"anions_around": 3.632, "median_bond_angstrom": 1.611}, "Mg": {"anions_around": 4.571, "median_bond_angstrom": 2.038}}, "largest_force_left_ev_angstrom": 0.022, "structure_from_learned_potential": {"lattice_angstrom": [[11.055, 0.0, 0.0], [0.0, 11.055, 0.0], [0.0, 0.0, 11.055]], "sites_fractional": [["O", 0.2697, 0.8507, 0.4819], ["O", 0.9208, 0.6765, 0.3514], ["Be", 0.6736, 0.477, 0.0168], ["Be", 0.1424, 0.8655, 0.4126], ["Be", 0.3364, 0.4863, 0.9146], ["Be", 0.7685, 0.6302, 0.093], ["O", 0.0958, 0.9675, 0.9003], ["Mg", 0.8297, 0.8996, 0.5278], ["Be", 0.4671, 0.3641, 0.0123], ["O", 0.2982, 0.8443, 0.8987], ["O", 0.7298, 0.7876, 0.6173], ["O", 0.1833, 0.2559, 0.0825], ["O", 0.2912, 0.1143, 0.9337], ["Be", 0.38, 0.728, 0.8327], ["O", 0.6735, 0.8801, 0.9901], ["Be", 0.271, 0.7654, 0.605], ["O", 0.8113, 0.2553, 0.1686], ["O", 0.5836, 0.8991, 0.2115], ["O", 0.9715, 0.1225, 0.0873], ["O", 0.2634, 0.6504, 0.163], ["Be", 0.5098, 0.782, 0.2585], ["O", 0.4061, 0.7811, 0.683], ["Be", 0.9737, 0.9617, 0.8419], ["Be", 0.1942, 0.6425, 0.299], ["O", 0.0434, 0.2325, 0.2943], ["Be", 0.5182, 0.1133, 0.3719], ["Be", 0.4433, 0.9543, 0.1943], ["Be", 0.9767, 0.5545, 0.3283], ["Be", 0.3705, 0.5594, 0.494], ["Be", 0.0827, 0.713, 0.7785], ["O", 0.6902, 0.7429, 0.817], ["Be", 0.8087, 0.7353, 0.3059], ["Be", 0.249, 0.58, 0.7216], ["O", 0.3299, 0.4129, 0.4724], ["Be", 0.5888, 0.0608, 0.7912], ["O", 0.1549, 0.8032, 0.6944], ["O", 0.3392, 0.5923, 0.823], ["Be", 0.4313, 0.109, 0.979], ["O", 0.9829, 0.3657, 0.0833], ["Be", 0.6162, 0.3174, 0.3688], ["Be", 0.3151, 0.3777, 0.3376], ["Be", 0.2471, 0.7927, 0.1852], ["Be", 0.2928, 0.5207, 0.1091], ["Mg", 0.14, 0.5011, 0.5125], ["O", 0.1743, 0.8951, 0.1041], ["O", 0.9038, 0.4436, 0.7162], ["Be", 0.4236, 0.3139, 0.5361], ["O", 0.6409, 0.6131, 0.0126], ["Mg", 0.2434, 0.9899, 0.8079], ["Mg", 0.2861, 0.0762, 0.382], ["O", 0.8066, 0.0705, 0.5708], ["Be", 0.0099, 0.2435, 0.5807], ["O", 0.1937, 0.482, 0.0021], ["Be", 0.1619, 0.8443, 0.9651], ["O", 0.7496, 0.2693, 0.4288], ["O", 0.8833, 0.08, 0.3352], ["O", 0.4782, 0.7426, 0.9552], ["O", 0.3469, 0.0215, 0.6737], ["O", 0.5651, 0.9442, 0.7229], ["O", 0.6045, 0.366, 0.988], ["O", 0.1242, 0.9982, 0.3353], ["O", 0.1399, 0.7797, 0.295], ["O", 0.8518, 0.3049, 0.9142], ["Be", 0.3776, 0.5945, 0.2558], ["Be", 0.8645, 0.3925, 0.1747], ["O", 0.7256, 0.0825, 0.8195], ["Be", 0.114, 0.5721, 0.9236], ["O", 0.9, 0.4317, 0.3121], ["O", 0.2654, 0.6114, 0.5888], ["Be", 0.4335, 0.9171, 0.685], ["O", 0.4217, 0.0683, 0.2672], ["O", 0.6396, 0.0479, 0.4004], ["O", 0.5622, 0.3455, 0.5068], ["Be", 0.425, 0.2035, 0.2148], ["O", 0.5685, 0.2332, 0.2646], ["Be", 0.9318, 0.9917, 0.0735], ["O", 0.9376, 0.2032, 0.6998], ["Be", 0.867, 0.3172, 0.7621], ["Be", 0.6771, 0.1963, 0.1637], ["Be", 0.8983, 0.4323, 0.9831], ["Be", 0.9771, 0.7021, 0.4746], ["Be", 0.6062, 0.9613, 0.0859], ["Be", 0.7971, 0.719, 0.7312], ["Mg", 0.5506, 0.7338, 0.5595], ["O", 0.042, 0.1197, 0.5238], ["O", 0.2862, 0.2444, 0.2952], ["O", 0.7599, 0.4659, 0.5291], ["Be", 0.0838, 0.8933, 0.2211], ["O", 0.011, 0.839, 0.5015], ["O", 0.649, 0.4613, 0.3344], ["O", 0.9841, 0.5915, 0.5526], ["Be", 0.6051, 0.4841, 0.4852], ["Be", 0.0294, 0.0964, 0.3853], ["Be", 0.7799, 0.4148, 0.3944], ["O", 0.7987, 0.4822, 0.0816], ["Be", 0.8945, 0.4865, 0.5837], ["Be", 0.6219, 0.7418, 0.9394], ["Be", 0.0501, 0.8674, 0.6331], ["O", 0.9631, 0.9544, 0.7017], ["O", 0.5114, 0.5747, 0.5216], ["Be", 0.3009, 0.2446, 0.9954], ["O", 0.7758, 0.8641, 0.3576], ["Be", 0.8633, 0.9495, 0.2887], ["O", 0.9278, 0.6961, 0.7754], ["Be", 0.0015, 0.3453, 0.3723], ["Be", 0.739, 0.0189, 0.9487], ["Be", 0.6589, 0.8435, 0.728], ["Be", 0.4148, 0.2548, 0.801], ["Be", 0.9746, 0.5426, 0.7768], ["O", 0.6813, 0.0882, 0.0682], ["O", 0.8552, 0.7184, 0.0233], ["Mg", 0.6749, 0.2523, 0.8788], ["O", 0.9428, 0.9094, 0.1833], ["Be", 0.7603, 0.1225, 0.4359], ["O", 0.4237, 0.2303, 0.0748], ["O", 0.8746, 0.9543, 0.9488], ["Be", 0.7822, 0.1471, 0.6924], ["O", 0.0913, 0.722, 0.9291], ["O", 0.4193, 0.5083, 0.0296], ["O", 0.3605, 0.3432, 0.8971], ["O", 0.9707, 0.5346, 0.9237], ["O", 0.7245, 0.2779, 0.6981], ["Be", 0.9049, 0.2448, 0.0387], ["O", 0.3316, 0.6483, 0.3777], ["Be", 0.9485, 0.6776, 0.9312], ["Be", 0.5012, 0.6241, 0.0533], ["Be", 0.1166, 0.3752, 0.0513], ["O", 0.4597, 0.9777, 0.0424], ["Be", 0.6305, 0.9146, 0.3513], ["O", 0.7299, 0.6623, 0.2248], ["Be", 0.1694, 0.2479, 0.2241], ["O", 0.5227, 0.8134, 0.405], ["Mg", 0.1497, 0.0729, 0.0356], ["O", 0.3935, 0.2624, 0.668], ["Be", 0.8044, 0.8367, 0.9898], ["O", 0.0215, 0.3599, 0.5089], ["O", 0.4206, 0.1534, 0.4776], ["Be", 0.3654, 0.7935, 0.3894], ["O", 0.1118, 0.5316, 0.3363], ["Be", 0.9212, 0.1715, 0.2246], ["Be", 0.6996, 0.3283, 0.5654], ["O", 0.3395, 0.4586, 0.2317], ["O", 0.1196, 0.5672, 0.7708], ["O", 0.5088, 0.1557, 0.8558], ["O", 0.5063, 0.642, 0.2087], ["O", 0.3706, 0.8399, 0.242], ["Be", 0.3885, 0.1358, 0.6111], ["Be", 0.4099, 0.8625, 0.9781], ["Be", 0.9475, 0.0767, 0.6241], ["Be", 0.6263, 0.5798, 0.2604]]}, "structure_after_r2scan": {"lattice_angstrom": [[11.059, -0.029, 0.141], [-0.029, 11.031, 0.157], [0.141, 0.157, 11.065]], "sites_fractional": [["O", 0.2694, 0.8551, 0.4768], ["O", 0.9189, 0.6772, 0.3503], ["Be", 0.674, 0.4776, 0.0162], ["Be", 0.1411, 0.8657, 0.4103], ["Be", 0.3371, 0.4885, 0.9156], ["Be", 0.7685, 0.629, 0.0928], ["O", 0.097, 0.9705, 0.9009], ["Mg", 0.8273, 0.9011, 0.5229], ["Be", 0.4683, 0.3656, 0.0105], ["O", 0.3009, 0.848, 0.8965], ["O", 0.7282, 0.7864, 0.6162], ["O", 0.1844, 0.2553, 0.0855], ["O", 0.293, 0.1188, 0.934], ["Be", 0.3802, 0.731, 0.8313], ["O", 0.6743, 0.8809, 0.9925], ["Be", 0.2713, 0.7685, 0.6026], ["O", 0.8107, 0.2527, 0.1721], ["O", 0.5838, 0.9017, 0.2115], ["O", 0.972, 0.122, 0.0883], ["O", 0.2637, 0.6518, 0.1613], ["Be", 0.5101, 0.7814, 0.2571], ["O", 0.4076, 0.7818, 0.6792], ["Be", 0.9762, 0.964, 0.8423], ["Be", 0.1922, 0.6409, 0.2984], ["O", 0.0429, 0.2333, 0.294], ["Be", 0.5187, 0.113, 0.3725], ["Be", 0.4432, 0.9552, 0.1949], ["Be", 0.9742, 0.5555, 0.3263], ["Be", 0.3695, 0.5588, 0.4921], ["Be", 0.0848, 0.713, 0.7769], ["O", 0.6959, 0.7498, 0.8204], ["Be", 0.8078, 0.7356, 0.3032], ["Be", 0.2514, 0.5802, 0.7212], ["O", 0.3295, 0.4122, 0.4723], ["Be", 0.5893, 0.0607, 0.7928], ["O", 0.1549, 0.8032, 0.6898], ["O", 0.3389, 0.5955, 0.8224], ["Be", 0.432, 0.1103, 0.9804], ["O", 0.9817, 0.3637, 0.0816], ["Be", 0.6159, 0.3156, 0.3709], ["Be", 0.314, 0.3751, 0.3395], ["Be", 0.248, 0.7932, 0.1839], ["Be", 0.2917, 0.5218, 0.1099], ["Mg", 0.1378, 0.5021, 0.515], ["O", 0.175, 0.894, 0.1024], ["O", 0.9018, 0.445, 0.7174], ["Be", 0.4216, 0.3162, 0.5379], ["O", 0.6417, 0.6141, 0.0139], ["Mg", 0.246, 0.9984, 0.8099], ["Mg", 0.2866, 0.0677, 0.3913], ["O", 0.8064, 0.0696, 0.573], ["Be", 0.0153, 0.2404, 0.5788], ["O", 0.1935, 0.4832, 0.004], ["Be", 0.1623, 0.8441, 0.9635], ["O", 0.748, 0.2683, 0.4302], ["O", 0.8843, 0.0769, 0.3379], ["O", 0.4788, 0.7442, 0.9544], ["O", 0.3468, 0.0196, 0.6713], ["O", 0.5645, 0.9455, 0.7257], ["O", 0.6054, 0.3679, 0.9848], ["O", 0.1238, 0.9978, 0.3319], ["O", 0.1398, 0.7783, 0.2968], ["O", 0.8527, 0.302, 0.915], ["Be", 0.3761, 0.5942, 0.2547], ["Be", 0.8637, 0.3908, 0.1757], ["O", 0.7258, 0.0801, 0.8198], ["Be", 0.1142, 0.5711, 0.9227], ["O", 0.9001, 0.4319, 0.3104], ["O", 0.2665, 0.6121, 0.588], ["Be", 0.4353, 0.9176, 0.6839], ["O", 0.4216, 0.0656, 0.2708], ["O", 0.6392, 0.0455, 0.4027], ["O", 0.5614, 0.3443, 0.5108], ["Be", 0.423, 0.2026, 0.2176], ["O", 0.5678, 0.2329, 0.2672], ["Be", 0.9333, 0.9908, 0.0737], ["O", 0.9391, 0.2009, 0.6992], ["Be", 0.8684, 0.3154, 0.7618], ["Be", 0.677, 0.1951, 0.1659], ["Be", 0.8974, 0.4304, 0.9823], ["Be", 0.9741, 0.7032, 0.4719], ["Be", 0.6063, 0.9635, 0.0849], ["Be", 0.8003, 0.7238, 0.732], ["Mg", 0.5505, 0.7316, 0.5588], ["O", 0.0447, 0.1157, 0.5233], ["O", 0.2864, 0.2417, 0.298], ["O", 0.7588, 0.4659, 0.5281], ["Be", 0.0836, 0.8915, 0.2206], ["O", 0.0081, 0.8388, 0.501], ["O", 0.6487, 0.4601, 0.3347], ["O", 0.9816, 0.5921, 0.5519], ["Be", 0.6024, 0.4824, 0.4837], ["Be", 0.0302, 0.0954, 0.385], ["Be", 0.7802, 0.4141, 0.3946], ["O", 0.797, 0.4802, 0.0817], ["Be", 0.8861, 0.493, 0.587], ["Be", 0.6231, 0.7454, 0.9411], ["Be", 0.0479, 0.866, 0.632], ["O", 0.964, 0.9526, 0.7041], ["O", 0.5098, 0.5741, 0.5186], ["Be", 0.3029, 0.2466, 0.9983], ["O", 0.7729, 0.8621, 0.3564], ["Be", 0.863, 0.9491, 0.2889], ["O", 0.93, 0.6972, 0.7739], ["Be", 0.008, 0.3498, 0.3698], ["Be", 0.7415, 0.0197, 0.949], ["Be", 0.6594, 0.8457, 0.7268], ["Be", 0.4127, 0.2545, 0.8017], ["Be", 0.9749, 0.5427, 0.7758], ["O", 0.6809, 0.0919, 0.0658], ["O", 0.8568, 0.7185, 0.0225], ["Mg", 0.6753, 0.2499, 0.882], ["O", 0.9432, 0.9071, 0.1845], ["Be", 0.7588, 0.1223, 0.4381], ["O", 0.4239, 0.2299, 0.0763], ["O", 0.8762, 0.957, 0.9507], ["Be", 0.7835, 0.1463, 0.693], ["O", 0.0926, 0.7217, 0.9266], ["O", 0.4194, 0.5092, 0.0287], ["O", 0.3631, 0.3461, 0.8974], ["O", 0.9703, 0.5342, 0.9229], ["O", 0.7259, 0.2766, 0.6989], ["Be", 0.9042, 0.2428, 0.0396], ["O", 0.3281, 0.6468, 0.3758], ["Be", 0.9492, 0.6773, 0.9293], ["Be", 0.501, 0.6243, 0.0526], ["Be", 0.1164, 0.374, 0.0536], ["O", 0.4593, 0.9782, 0.0424], ["Be", 0.6288, 0.9138, 0.3505], ["O", 0.7299, 0.6624, 0.2245], ["Be", 0.1715, 0.2445, 0.227], ["O", 0.5199, 0.8102, 0.403], ["Mg", 0.1493, 0.074, 0.0362], ["O", 0.3863, 0.2611, 0.6695], ["Be", 0.8052, 0.8371, 0.9886], ["O", 0.0284, 0.3565, 0.5057], ["O", 0.4213, 0.1545, 0.4778], ["Be", 0.3638, 0.7921, 0.3864], ["O", 0.1086, 0.5292, 0.3363], ["Be", 0.9224, 0.1715, 0.227], ["Be", 0.6983, 0.3272, 0.5673], ["O", 0.3368, 0.4587, 0.2325], ["O", 0.1208, 0.5661, 0.7703], ["O", 0.51, 0.1573, 0.8552], ["O", 0.5061, 0.642, 0.2079], ["O", 0.3706, 0.8387, 0.2395], ["Be", 0.388, 0.1366, 0.611], ["Be", 0.4104, 0.8639, 0.9775], ["Be", 0.9472, 0.0738, 0.6244], ["Be", 0.6246, 0.5799, 0.2614]]}, "run_times": ["r²SCAN and HSE06 on the channel's crystal in our DFT code (8 atoms): 8 s on 16 vCPUs (Intel Xeon).", "melt, quench and vibrations of the glass with PET-MAD, 6 runs (150 atoms): 2,165 to 2,335 s each on 4 vCPUs (Intel Xeon).", "r²SCAN relaxation of the glass in our DFT code, 6 runs (150 atoms): 106 to 310 s each on 16 vCPUs (AMD EPYC, Intel Xeon).", "levels of the glass in our DFT code, once with HSE06 and twice with dielectric-dependent PBE0, 6 runs (150 atoms): 158 to 509 s each on 16 vCPUs (AMD EPYC, Intel Xeon).", "melt and quench of the insulator on the channel with PET-MAD, 10 runs (320 atoms): 1,686 to 2,667 s each on 16 vCPUs (AMD EPYC).", "r²SCAN relaxation of the stack in our DFT code, 10 runs (416 atoms): 156 to 467 s each on 16 vCPUs (AMD EPYC, Intel Xeon)."]}